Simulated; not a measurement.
{"formula": "Th2ZrB6C3", "space_group": "P6/mmm", "property": "electric field gradients and quadrupole couplings", "method": {"name": "r²SCAN", "program": "dft", "known_error": "In our tests on 74 crystals, 83 quadrupole couplings of various elements lay typically 10% from the measured ones, and within 25% four times in five, though small ones can be far off."}, "notes": ["The gradients are for atoms at rest. Vzz is the tensor's principal value of largest size. A coupling is the size of eQVzz/h, for the isotope's tabulated quadrupole moment Q (Stone, IAEA, INDC(NDS)-0833, 2021).", "Spin–orbit coupling is left out, which can move the gradients at and beside Th. In our tests it moved some heavy elements' by next to nothing, and Bi's in Bi₂Se₃ by over half.", "We haven't compared a gradient at Th with measurement, so the known error doesn't cover it."], "caution": "Some of these results are doubtful; see the notes after them.", "values": {"sites": {"Th": {"Vzz_1e21_V_per_m2": -11.3, "asymmetry": 0.0, "isotope": "229Th", "quadrupole_coupling_size_MHz": 852, "highest_NQR_line_MHz": 255}, "Zr": {"Vzz_1e21_V_per_m2": 0.65, "asymmetry": 0.0, "isotope": "91Zr", "quadrupole_coupling_size_MHz": 2.78, "highest_NQR_line_MHz": 0.835}, "B": {"Vzz_1e21_V_per_m2": 0.98, "asymmetry": 0.65, "Vzz_axis": "along c", "isotope": "11B", "quadrupole_coupling_size_MHz": 0.958, "highest_NQR_line_MHz": 0.511}, "C": {"Vzz_1e21_V_per_m2": 1.75, "asymmetry": 0.84}}}, "structure": {"cell": {"a": 6.63, "c": 3.597}, "sites": [["Th", "2c", "1/3", "2/3", 0], ["Zr", "1a", 0, 0, 0], ["B", "6k", 0.2724, 0, 0.5], ["C", "3g", 0.5, 0, 0.5]], "relaxed_in": "r²SCAN", "starting_structure": "a calculated one, made by putting other elements into a structure from the Materials Project or the Crystallography Open Database and relaxing it with the learned potential PET-OMat"}, "ground_state": {"method": "r²SCAN", "program": "dft", "energy_above_hull_meV_per_atom": 0, "magnetic_order": "none"}, "notes_on_the_results": {"notes": ["By Löwdin's projections, B's p orbital along the axis of Vzz holds 0.82 electrons, and the two across it 0.85 each on average. These counts move charge from anions to cations, so they compare only between sites with like neighbours, and to about 0.03 electron. In our tests an imbalance of under 0.2 electron followed the gradient poorly.", "At Th, Zr and C, a coarser mesh of k-points may change the gradient by up to a quarter, or by 0.04 × 10²¹ V/m² where it is small.", "Where the asymmetry is near 1, Vzz's sign and axis say little."]}, "run_times": {"this_property": ["r²SCAN single point with electric field gradients (12 atoms, 1,800 k-points): 4 s on 16 vCPUs (AMD EPYC).", "r²SCAN single point with electric field gradients (12 atoms, 896 k-points): 10 s on 4 vCPUs (AMD EPYC).", "r²SCAN single point (12 atoms, 896 k-points): 9 s on 4 vCPUs (AMD EPYC).", "Together these used 2.3 vCPU-minutes."]}}